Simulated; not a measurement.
{"formula": "WTe2", "space_group": "P-6m2", "property": "band gap under pressure", "method": {"name": "r²SCAN+rVV10, from cells of slightly less and more volume with the shape and atoms relaxed, at 0 K", "program": "dft", "known_error": "In our tests of r²SCAN on nine mostly stiff crystals without moments, the gap's dE/d ln V was on average 1.0 eV from the measured one and its dE/dP 7 meV per GPa, though a soft crystal's error per GPa can be many times that."}, "notes": ["Its molecules, chains or layers are only weakly bound to one another, so the modulus, and any slope per GPa, is rough.", "The slopes leave out spin–orbit coupling, which can change them.", "The remaining notes are on the crystal's structure and ground state.", "Without spin–orbit coupling, a narrow gap in r²SCAN+rVV10 of a compound of Sb, Te, Hg or Tl can be too wide as well as too narrow.", "With spin–orbit coupling a gap in r²SCAN+rVV10 is usually too narrow, so it needn't be nearer the real one than the gap without."], "caution": "Some of these results are doubtful; see the notes after them.", "values": {"gap_slope_with_pressure_meV_per_GPa": null, "gap_slope_with_log_volume_eV": null, "least_direct_gap_slope_with_log_volume_eV": -1.06, "hydrostatic_bulk_modulus_GPa": 24.4}, "structure": {"cell": {"a": 3.535, "c": 7.843}, "sites": [["W", "1a", 0, 0, 0], ["Te", "2h", "1/3", "2/3", 0.2296]], "relaxed_in": "r²SCAN+rVV10", "starting_structure": "a calculated one from the Alexandria database"}, "ground_state": {"method": "r²SCAN+rVV10", "program": "dft", "energy_above_hull_meV_per_atom": 65, "band_gap_eV": 1.13, "band_gap_with_spin_orbit_eV": 0.76, "magnetic_order": "none"}, "notes_on_the_results": {"notes": ["With 2% less and more volume (steps of 0.02 in ln V), and the shape and atoms relaxed, the pressure changes by +0.57 and −0.41 GPa, which is a bulk modulus of 24.4 GPa. Each 1% of volume changes a by 0.13% and c by 0.73%.", "The r²SCAN+rVV10 gap changes by −39 meV when squeezed and by −5 meV when stretched. Those make no single slope, as the bottom of the conduction bands moves to another k-point when stretched. The squeezed side alone gives a dE/d ln V of 1.96 eV and the stretched side −0.24, and neither counts as a result.", "The least direct gap changes by +21 meV when squeezed and by −22 meV when stretched, so its dE/d ln V is −1.06 eV and its dE/dP is 43.7 meV per GPa.", "In this method a strain lowers the structure's energy, so it is mechanically unstable, and these results are for it with its symmetry kept.", "The remaining notes are on the crystal's structure and ground state.", "The crystal lies 65 meV per atom above another structure of this formula, one from the Materials Project in space group Pmn2_1."]}, "run_times": {"this_property": ["r²SCAN+rVV10 relaxation in a fixed cell, 5 runs (3 atoms, 605 k-points): from 10 s (1 step) to 22 s (3 steps) on 4 vCPUs (Intel Xeon), summing to 72 s.", "r²SCAN+rVV10 single point with band energies, 3 runs (3 atoms, 147 k-points, bands at 40 k-points): 7 to 14 s each on 4 vCPUs (Intel Xeon), summing to 30 s.", "Together these used 6.8 vCPU-minutes."]}}